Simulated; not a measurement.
{"formula": "Ba2IrO6", "space_group": "P6_3mc", "property": "magnetic ordering temperature, exchange couplings and magnons", "method": {"name": "r²SCAN linear response, with a classical Monte Carlo", "program": "The DFT code and UppASD 6.0.2"}, "notes": ["These values belong to the calculated collinear order, which may well not be the real one, and another order would have others.", "The spins are turned slightly, with all the electrons free to relax, and the energy is mapped on E = −Σ J e·e over pairs of unit vectors, so a positive J favours parallel spins.", "The Curie–Weiss temperature is much rougher than an ordering temperature, and can have the wrong sign where couplings compete.", "A coupling's neighbours are the number of such pairs that an atom of its first site has, on average.", "The values leave out spin–orbit coupling.", "The remaining notes are on the crystal's structure and ground state.", "Without a U, r²SCAN can turn an insulating oxide or halide with moments into a metal.", "The magnetic orders were compared without spin–orbit coupling, which is strong on Ir, and can change which is lowest.", "r²SCAN can give a metal moments that are too large, or that the real one lacks, and can choose the wrong order."], "caution": "Some of these results are doubtful; see the notes after them.", "values": {"curie_temperature_K": 120, "mean_field_temperature_K": 177, "curie_weiss_temperature_K": 177, "model_keeps_the_order": true, "magnon_bandwidth_meV": 146, "mean_spins_with_what_they_induce_μB": {"Ir": 0.99}, "chief_couplings": [{"pair": "Ir–Ir", "distance_Å": 5.7, "neighbours": 6, "J_meV": 3.39}, {"pair": "Ir–Ir", "distance_Å": 5.73, "neighbours": 6, "J_meV": 6.17}, {"pair": "Ir–Ir", "distance_Å": 8.08, "neighbours": 6, "J_meV": 0.18}, {"pair": "Ir–Ir", "distance_Å": 9.28, "neighbours": 2, "J_meV": -0.52}, {"pair": "Ir–Ir", "distance_Å": 9.91, "neighbours": 12, "J_meV": -0.25}, {"pair": "Ir–Ir", "distance_Å": 9.93, "neighbours": 6, "J_meV": -1.33}]}, "structure": {"cell": {"a": 5.732, "c": 9.283}, "sites": [["Ba", "2a", 0, 0, 0], ["Ba", "2b", "1/3", "2/3", 0.2349], ["Ir", "2b", "1/3", "2/3", 0.8495], ["O", "6c", 0.1762, 0.8238, 0.7397], ["O", "6c", 0.4856, 0.5144, 0.9686]], "relaxed_in": "r²SCAN", "starting_structure": "a calculated one from the Alexandria database"}, "ground_state": {"method": "r²SCAN", "program": "dft", "energy_above_hull_meV_per_atom": 73, "magnetic_order": "ferromagnetic"}, "notes_on_the_results": {"notes": ["An oxide or a halide without a gap is often a false metal, whose couplings can be far from the real crystal's.", "In this calculation it is a metal.", "All of one atom's couplings add up to: Ir +45.7 meV. The model fades them out between 12 and 24 Å, and each sum is of the faded ones, though the chief couplings are given whole.", "In the model this order is stable against every small turn, so no spiral, canting or other order lies lower.", "Moments this small change their size as they turn, which the model leaves out, so the temperatures may be wrong by a factor of two or more.", "The magnons are from linear spin-wave theory without anisotropy, and the stiffness D of ħω = Dq² is 268 meV Å². That is an exchange stiffness A of 0.81 pJ/m. But the long waves depend too much on distant couplings for that to be given as a value. The higher magnons would be broadened by the electrons' spin flips. The model holds these small moments at a fixed size, so its magnons may be far off.", "The response is on a k-mesh of 486 points, with a smearing of 0.1 eV.", "A metal's distant couplings converge slowly. In our test on 142 metals of up to 16 atoms, by the force theorem, a k-mesh 1.5 times as fine, with the couplings faded out by 36 Å, changed the mean-field temperature by a median 1%. It changed those stiffnesses and magnon speeds that we would give as values by a median 3%, and one in ten by over 14%, and it reversed the order's stability against small turns in 9 of the metals.", "The remaining notes are on the crystal's structure and ground state.", "The gap with spin–orbit coupling isn't given, since it didn't pass our checks.", "The Ir ions lie on a symmetry axis and, by a rough count from the net moment, may have their d level partly filled. Uniform strains that split it led to no clearly lower state, but no run started from a Jahn–Teller distortion that alternates from ion to ion. So r²SCAN could have missed a gap that needs such a distortion, or an order of the orbitals or charges."]}, "run_times": {"this_property": ["r²SCAN single point (18 atoms, 75 k-points, spin-polarised, light settings): 16 s on 4 vCPUs (AMD EPYC).", "r²SCAN single point with exchange couplings (18 atoms, 486 k-points, spin-polarised): 22 min on 8 vCPUs (Intel Xeon).", "UppASD, classical Heisenberg Monte Carlo temperature scan with the model's ground state and spin waves (2 spins and 448 couplings per cell, supercells of some thousands of spins): 4.9 min on 2 vCPUs (Intel Xeon).", "Together these used 3.1 vCPU-hours."]}}